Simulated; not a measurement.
{"formula": "CuV2S4", "space_group": "Fd-3m", "property": "relaxed structure and ground state", "method": {"name": "rev-vdW-DF2", "program": "VASP 6.6.1", "in_general": "The crystal is relaxed with density functional theory in VASP, a plane-wave PAW code, using rev-vdW-DF2, a nonlocal van der Waals functional, with spin. DFT starts from a learned potential's guess (PET-MAD or PET-OMat) where that lies near the starting structure, and from the starting structure too where the guess goes far. A few collinear magnetic orders are tried wherever a moment survives, and the relaxation keeps the starting symmetry unless such an order lowers it. All this is at 0 K, for perfectly ordered crystals, without zero-point energy, spin–orbit coupling or a Hubbard U. VASP gives the energies, forces and stresses, and our own optimiser moves the atoms and the cell, with the stress corrected for the finite cutoff.", "caveats": ["This functional's exchange is a GGA's, which makes a magnetic insulator's gap far too narrow, or closes it. In our test rev-vdW-DF2 gave NiCl₂ 1.0 eV, where HSE06 gave 4.2.", "The ground state's runs didn't search the filling of the open d or f shell, so a state of lower energy, perhaps with a gap, may have been missed."]}, "notes": ["This functional's exchange is a GGA's, which makes a magnetic insulator's gap far too narrow, or closes it. In our test rev-vdW-DF2 gave NiCl₂ 1.0 eV, where HSE06 gave 4.2."], "structure": {"origin_choice": 2, "cell": {"a": 9.778}, "sites": [["Cu", "8a", 0.125, 0.125, 0.125], ["V", "16d", 0.5, 0.5, 0.5], ["S", "32e", 0.2557, 0.2557, 0.2557]], "relaxed_in": "rev-vdW-DF2", "starting_structure": "a calculated one from the Materials Project", "before_relaxation": {"space_group": "Fd-3m", "origin_choice": 2, "cell": {"a": 9.872}, "sites": [["Cu", "8a", 0.125, 0.125, 0.125], ["V", "16d", 0.5, 0.5, 0.5], ["S", "32e", 0.2561, 0.2561, 0.2561]]}}, "values": {"volume_Å3_per_atom": 16.7, "density_g_per_cm3": 4.17, "formation_energy_eV_per_atom": -0.848, "band_gap_eV": 0.0, "magnetic_order": "antiferromagnetic", "net_spin_moment_μB_per_formula_unit": 0.0, "largest_atomic_spin_moment_μB": 1.08}, "notes_on_the_results": {"notes": ["Relaxed CuV₂S₄: space group Fd-3m, 14 atoms in the primitive cell, 16.70 Å³ per atom, 4.17 g/cm³", "Neighbours: Cu has 4 S at 2.21 Å [CuS₄ tetrahedron]. V has 6 S at 2.39 Å [VS₆ octahedron]. S has 1 Cu at 2.21 Å and 3 V at 2.39 Å. The shortest V–V distance is 3.46 Å.", "Formation energy: −0.848 eV per atom, from fcc Cu (space group Fm-3m), bcc V (space group Im-3m) and orthorhombic S₈ (space group Fddd).", "Magnetism: antiferromagnetic, with no net moment. Spins are opposed in 2/3 of the V–V pairs at 3.46 Å. The spins form alternating (100) layers, 2.4 Å apart. The moments within atomic spheres, whose radii are about 0.4 of each atom's shortest bond and so grow with it, are V ±1.08 μB.", "This is the lowest state found from 14 collinear starts. On the structure relaxed from parallel spins, rougher runs with fewer k-points give the states these energies in meV per V, by the share of V–V pairs that are opposed: this order (2/3 at 3.47 Å and 2/3 at 6.01 Å), −23; 2/3 at 3.47 Å and 1/3 at 6.01 Å, −18.9; half at 3.47 Å and half at 6.01 Å, −9.4; 1/3 at 3.47 Å and 2/3 at 6.01 Å, −2.4; parallel (1.3 μB on V), 0. With each relaxed and with the full k-points, this state lies 26 meV per V below parallel spins. The list leaves out the state without moments, which lies at +67.", "This order strains the crystal by up to 0.6%, which is averaged out in the structure above.", "Band gap (rev-vdW-DF2): none, so it is a metal. The density of states at the Fermi level, averaged over about 0.1 eV, is 0.68 per eV per atom."]}, "run_times": {"this_calculation": ["VASP, rev-vdW-DF2 single point, 18 runs (14 atoms): from 55 s (5×5×5 k-mesh, light settings) to 5.6 min (6×6×6 k-mesh, spin-polarised) on 16 vCPUs, summing to 52 min.", "VASP, rev-vdW-DF2 single point, 2 runs (28 atoms, 64 k-points, spin-polarised, light settings): 3.7 to 7.5 min each on 32 vCPUs (Intel Xeon).", "The learned potential PET-OMat, finite-difference Hessian to precondition DFT's relaxation, 2 runs (14 atoms): 9 to 11 s each on 4 vCPUs (Intel Xeon).", "VASP, rev-vdW-DF2 relaxation, 2 runs (14 atoms, 5×5×5 k-mesh, spin-polarised, 3 steps): 6.0 to 11 min each on 16 vCPUs.", "VASP, rev-vdW-DF2 single point with band energies (14 atoms, 200 k-points, bands at 95 k-points, spin-polarised): 13 min on 16 vCPUs (AMD EPYC).", "Together these used 28 vCPU-hours."]}}